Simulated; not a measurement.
{"formula": "CaIn6Bi2", "space_group": "C2/m", "property": "optical response and colour of a metal", "method": {"name": "r²SCAN+rVV10", "program": "dft", "known_error": "In our tests on 21 metals, its reflectance near 633 nm missed the measured one by 4 percentage points in the median, but by 19 to 28 in copper, TiN and AuAl₂, and in an earlier test by 38 in VN."}, "notes": ["The spectrum is that of independent particles, without local fields or spin–orbit coupling. The free electrons' damping isn't calculated, but taken as 0.1 eV. The transitions between bands are smeared by 0.1 eV, and their lifetimes, which would smooth peaks and dips, are left out.", "A reflectance is a flat surface's at normal incidence, and the colour is that of its mirror reflection in daylight. They and ε are means over polarisations. The film is free-standing and has that mean ε, and the sunlight is AM1.5G. The sphere is far smaller than the wavelength, and a value for a range is a mean over photon energy.", "The lowest plasmon is taken as the first energy at which ε₁ rises through zero with an ε₂ under 2, or under 5 if that zero is sharp. The strongest peak of energy loss can lie far higher. Over 8 eV ε₁ often grazes zero, so the plasmon can be many eV wide, and another zero could have counted. Its energy hasn't been tested against measurement."], "caution": "The crystal's structure or ground state is in some doubt; see the notes after the results.", "structure": {"cell": {"a": 13.482, "b": 4.573, "c": 8.339, "beta": 89.28}, "sites": [["Ca", "2a", 0, 0, 0], ["In", "4i", 0.1509, 0, 0.7008], ["In", "4i", 0.189, 0, 0.3549], ["In", "4i", 0.3199, 0, 0.0399], ["Bi", "4i", 0.4559, 0, 0.7167]], "relaxed_in": "r²SCAN+rVV10", "starting_structure": "a calculated one from the Alexandria database"}, "values": {"unscreened_plasma_energy_of_free_electrons_eV": 4.88, "least_unscreened_plasma_energy_over_polarisations_eV": 4.58, "polarisation_of_plasmon_and_onset": "in the direction in which the crystal conducts best", "lowest_plasmon_eV": 11.49, "interband_onset_eV": null, "reflectance_percent": {"450 nm": 73, "550 nm": 74, "633 nm": 74, "650 nm": 74}, "permittivity_at_633_nm": {"ε1": -19, "ε2": 27}, "interband_ε2": {"0.5 eV": 148, "0.75 eV": 87, "1 eV": 59, "1.25 eV": 47, "1.5 eV": 36, "2 eV": 26, "3 eV": 10, "5 eV": 3.5}, "plasmonic_quality_−ε1/ε2_at_633_nm": 0.71, "colour_CIELAB": {"L*": 89, "a*": -1, "b*": 1, "C*": 1}, "sunlight_absorbed_by_an_opaque_piece_percent": 24, "daylight_through_a_10_nm_film_percent": 16, "width_of_hyperbolic_range_eV": 0.0, "absorption_of_a_small_sphere_in_water_um2_per_um3": {"400 to 700 nm": 11, "700 to 1350 nm": 2.7}, "mean_interband_ε2_from_800_to_2500_nm": 69}, "ground_state": {"method": "r²SCAN+rVV10", "program": "dft", "energy_above_hull_meV_per_atom": 65, "magnetic_order": "none"}, "notes_on_the_results": {"notes": ["The free electrons' plasma energy is 4.88 eV (5.2 at 14° from c, 4.9 along b and 4.6 at 14° from a). The plasmon is given for light polarised in the direction in which the crystal conducts best. With the transitions between bands, the lowest plasmon lies at 11.49 eV, where that polarisation's ε₁ rises through zero and ε₂, with the free electrons' part, is 0.42.", "For light polarised in the direction in which the crystal conducts best, the ε₂ of the transitions between bands is already over 1 at 0.3 eV, the lowest energy that is looked at, so no onset is given. A clear window, in which it stays under 1 just above the plasmon, is looked for only where the plasmon lies under 5 eV.", "At 633 nm, depending on the polarisation, the reflectance runs from 71 to 78%, a contrast of 7 points.", "The absorption of a small sphere of it in water has no strong, clear peak between 0.5 and 5 eV, but rises to 134 μm² per μm³ by 5 eV. The sphere's plasmon needs ε₁ near −3.5 and a small ε₂.", "The remaining notes are on the crystal's structure and ground state.", "The crystal's relaxation moved far from the starting structure."]}, "run_times": {"this_property": ["r²SCAN+rVV10 single point with independent-particle optics (9 atoms, 240 k-points, 60-point k-mesh for the optics, 136 bands, k·p interpolation between the k-points): 22 s on 16 vCPUs (AMD EPYC)."]}}